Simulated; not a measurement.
{"formula": "Sm2Fe3Si5", "space_group": "P4/mnc", "property": "Bader charges", "method": {"name": "r²SCAN, with Bader's analysis of the density", "program": "our DFT code", "known_error": "In our tests on ten compounds of lanthanides with 4f in the core, our DFT code's charge on the lanthanide was 0.03 to 0.08 e higher than VASP's, and no other element's differed by more."}, "notes": ["Sites are numbered by element in the order of the structure's list, and are given only where an element's atoms differ by 0.05 e or more.", "A Bader charge is not an oxidation state: in a salt it's usually smaller, and in an alloy it also counts how the atoms share the space.", "Our own script averages the atoms' charges, and gives any maximum of the density on a bond between two like atoms of a non-metal or metalloid to those atoms.", "Electrons between the atoms, as in an electride, count as an atom's unless the density has a maximum there.", "The remaining notes are on the crystal's structure and ground state.", "Sm is calculated as trivalent, with its 4f electrons held in the core, so their moment and levels are left out. Its PAW file is pslibrary's, regenerated with an added f projector that was set by agreement with VASP.", "r²SCAN puts the magnetic metals Cr, Fe and Co too low in energy beside many of their compounds, so one that has been made can seem unstable, most of all where that element is among its competing phases.", "r²SCAN can give a metal moments that are too large, or that the real one lacks, and can choose the wrong order."], "caution": "The crystal's structure or ground state is in some doubt; see the notes after the results.", "structure": {"cell": {"a": 10.403, "c": 5.614}, "sites": [["Sm", "8h", 0.0683, 0.2364, 0], ["Fe", "4d", 0, 0.5, 0.25], ["Fe", "8h", 0.3527, 0.624, 0], ["Si", "4e", 0, 0, 0.2845], ["Si", "8g", 0.1776, 0.6776, 0.25], ["Si", "8h", 0.1784, 0.4823, 0]], "relaxed_in": "r²SCAN", "starting_structure": "a calculated one from the Materials Project"}, "values": {"mean_charges_e": {"Sm": 1.44, "Fe": -0.33, "Si": -0.38}, "charges_of_unlike_sites_e": {"Si1": -0.49, "Si2": -0.43, "Si3": -0.26}, "mean_basin_volumes_Å3": {"Sm": 17.0, "Fe": 12.9, "Si": 15.9}}, "ground_state": {"method": "r²SCAN", "program": "our DFT code", "energy_above_hull_meV_per_atom": 22, "magnetic_order_without_4f_moments": "antiferromagnetic", "kind_of_order_is_decided_in_this_method": false}, "notes_on_the_results": {"notes": ["The remaining notes are on the crystal's structure and ground state.", "The magnetic order is undecided, since the lowest states are too close to rank with confidence.", "In its magnetic order, a distortion shifts atoms by up to 0.02 Å, which is averaged out in the structure that is given."]}, "run_times": {"this_property": ["Our DFT code, r²SCAN single point with Bader charges (40 atoms, 160 k-points, spin-polarised): 12 min on 16 vCPUs (AMD EPYC)."]}}